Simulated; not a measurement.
{"formula": "LuHSe", "space_group": "P-6m2", "property": "spin–orbit splittings at the band edges", "method": {"name": "r²SCAN with spin–orbit coupling", "program": "dft", "known_error": "In our tests on 11 semiconductors with no atom heavier than tellurium, r²SCAN's split-off energies were typically 5% under the measured ones (in Carrier and Wei, arXiv:cond-mat/0403409), while its gaps are usually too narrow, and its spin splittings have had only one test against measurement (Sakano et al., arXiv:1205.3005)."}, "notes": ["The bands, and so the gap, were made self-consistent with spin–orbit coupling, with no atom moved.", "The remaining notes are on the crystal's structure and ground state.", "The gap in r²SCAN is typically 20 to 30% too narrow, by our tests."], "caution": "The crystal's structure or ground state is in some doubt; see the notes after the results.", "values": {"r²SCAN_gap_without_the_coupling_eV": 1.89, "r²SCAN_gap_with_the_coupling_eV": 1.86, "valence_top_at": "A", "conduction_bottom_at": "Γ", "valence_spin_splitting_meV": 0, "valence_spin_splitting_coefficient_α_eV_Å": "under 0.05", "conduction_spin_splitting_meV": 0, "conduction_spin_splitting_coefficient_α_eV_Å": "under 0.05"}, "structure": {"cell": {"a": 3.738, "c": 3.836}, "sites": [["Lu", "1a", 0, 0, 0], ["H", "1c", "1/3", "2/3", 0], ["Se", "1f", "2/3", "1/3", 0.5]], "relaxed_in": "r²SCAN", "starting_structure": "a calculated one from the Materials Project"}, "ground_state": {"method": "r²SCAN", "program": "dft", "energy_above_hull_meV_per_atom": 0, "magnetic_order": "none"}, "notes_on_the_results": {"notes": ["Without the coupling, neither edge is a threefold level that lies clear of the other bands, so no split-off energy is given.", "Spins at the valence edge: the band's two branches lie within 1 meV of each other. Near A they have no splitting that is linear in k, or one with a coefficient under 0.05 eV Å.", "Spins at the conduction edge: the band's two branches lie within 1 meV of each other. Near Γ they have no splitting that is linear in k, or one with a coefficient under 0.05 eV Å.", "The remaining notes are on the crystal's structure and ground state.", "Learned potentials relaxed some other structures of this formula and put them higher, and DFT didn't calculate them, so one may still be lower."]}, "run_times": {"this_property": ["r²SCAN+SOC single point with band energies (3 atoms, 6×6×6 k-mesh, with a search for the band edges over many further k-points): 17 s on 4 vCPUs (Intel Xeon)."]}}